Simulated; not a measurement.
{"formula": "V2CoIr", "space_group": "P4/mmm", "property": "electric field gradients and quadrupole couplings", "method": {"name": "r²SCAN", "program": "dft", "known_error": "These runs use the DFT code's usual PAW data, as the ground state did."}, "notes": ["The gradients are for atoms at rest. Vzz is the tensor's principal value of largest size. A coupling is the size of eQVzz/h, for the isotope's tabulated quadrupole moment Q (Stone, IAEA, INDC(NDS)-0833, 2021).", "Spin–orbit coupling is left out, which can move the gradients at and beside Ir. In our tests it moved some heavy elements' by next to nothing, and Bi's in Bi₂Se₃ by over half.", "The gradients are those of the magnetic state, whose order, uneven filling of the orbitals or slight distortion can give a site a gradient or an asymmetry that the structure's symmetry forbids. Where it makes a site's atoms differ, the largest is given. An NQR line leaves out the hyperfine field of that order, which would split it.", "The remaining notes are on the crystal's structure and ground state.", "r²SCAN puts the magnetic metals Cr, Fe and Co too low in energy beside many of their compounds, so one that has been made can seem unstable, most of all where that element is among its competing phases.", "r²SCAN can give a metal moments that are too large, or that the real one lacks, and can choose the wrong order."], "caution": "Some of these results are doubtful; see the notes after them.", "values": {"sites": {"V": {"Vzz_1e21_V_per_m2": -1.51, "asymmetry": 0.87, "isotope": "51V", "quadrupole_coupling_size_MHz": 1.9, "highest_NQR_line_MHz": 0.374}, "Co": {"Vzz_1e21_V_per_m2": 2.47, "asymmetry": 0.0, "isotope": "59Co", "quadrupole_coupling_size_MHz": 25.0, "highest_NQR_line_MHz": 5.37}, "Ir": {"Vzz_1e21_V_per_m2": 10.3, "asymmetry": 0.0, "Vzz_axis": "along c", "isotope": "191Ir", "quadrupole_coupling_size_MHz": 203, "highest_NQR_line_MHz": 102}}}, "structure": {"cell": {"a": 3.775, "c": 3.563}, "sites": [["V", "2e", 0, 0.5, 0.5], ["Co", "1a", 0, 0, 0], ["Ir", "1c", 0.5, 0.5, 0]], "relaxed_in": "r²SCAN", "starting_structure": "a calculated one from the Alexandria database"}, "ground_state": {"method": "r²SCAN", "program": "dft", "energy_above_hull_meV_per_atom": 119, "magnetic_order": "antiferromagnetic"}, "notes_on_the_results": {"notes": ["By Löwdin's projections in the DFT code, Ir's d orbitals hold 7.97 electrons, and dxy + dx²−y² − (dxz + dyz)/2 − dz² is 0.00, with z along the axis of Vzz. These counts move charge from anions to cations, so they compare only between sites with like neighbours, and to about 0.03 electron. A positive imbalance makes Vzz more positive, but uneven p orbitals, which aren't counted, often outweigh it.", "The gradient at Ir is less sure than the known error says.", "At V and Co, a coarser mesh of k-points may change the gradient by up to a quarter, or by 0.04 × 10²¹ V/m² where it is small.", "Where the asymmetry is near 1, Vzz's sign and axis say little."]}, "run_times": {"this_property": ["r²SCAN single point with electric field gradients (8 atoms, 3,600 k-points, spin-polarised): 45 s on 16 vCPUs (Intel Xeon).", "r²SCAN single point with electric field gradients on a coarser k-mesh as a check (8 atoms, 1,728 k-points, spin-polarised): 2.8 min on 4 vCPUs (Intel Xeon).", "r²SCAN single point (8 atoms, 2,028 k-points, spin-polarised): 23 s on 16 vCPUs (AMD EPYC).", "Together these used 29 vCPU-minutes."]}}